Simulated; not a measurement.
{"formula": "Na4PbO4", "space_group": "P-1", "property": "point defect", "of": {"defect": "N on O's site", "site": ["O", "2i", 0.3419, 0.348, 0.9734]}, "method": {"name": "HSE06 supercell at one k-point, with the atoms held where r²SCAN left them after a search in PBEsol, and corrected for its size", "program": "VASP 6.6.1, with our DFT code for the band gap and the permittivities, and pydefect 0.10.1 for the correction"}, "notes": ["VASP then ran HSE06 on four of the defect's structures and on the perfect cell, with the atoms held. Those are the states that were stable in r²SCAN or might become so, and the hybrid hasn't tested any other charge. The valence-band top is the perfect cell's highest level, moved by r²SCAN's step from its k-point to the true top, and the gap of 2.8 eV is HSE06's by our DFT code. These values leave out spin–orbit coupling, which hardly changes the ground state's gap.", "Each charge's spin was chosen at a k-point that splits degenerate levels, and in PBEsol unless another came close there, so a higher one may be the true one. Only the nearest neighbours are listed, so longer bonds may be left out.", "In such a compound of Pb, HSE06's gap may be too wide as well as too narrow, and the levels' depths err with it.", "The remaining notes are on the crystal's structure and ground state.", "The gap in r²SCAN is typically 20 to 30% too narrow, by our tests."], "caution": "Some of these results are doubtful; see the notes after them.", "structure": {"cell": {"a": 5.931, "b": 5.936, "c": 8.965, "alpha": 70.93, "beta": 82.49, "gamma": 68.76}, "sites": [["Na", "2i", 0.2214, 0.1121, 0.2054], ["Na", "2i", 0.2357, 0.9808, 0.5677], ["Na", "2i", 0.2461, 0.564, 0.4086], ["Na", "2i", 0.2518, 0.7481, 0.9949], ["Pb", "2i", 0.225, 0.3389, 0.7709], ["O", "2i", 0.0107, 0.1155, 0.8041], ["O", "2i", 0.0147, 0.685, 0.6225], ["O", "2i", 0.3419, 0.348, 0.9734], ["O", "2i", 0.4915, 0.1996, 0.6146]], "relaxed_in": "r²SCAN", "starting_structure": "a calculated one from the Materials Project"}, "values": {"host_band_gap_eV": 2.81, "stable_charges": [2, 1, 0], "transition_levels": [{"charges": "+2/+1", "above_valence_band_eV": 1.14, "below_conduction_band_eV": 1.68}, {"charges": "+1/0", "above_valence_band_eV": 1.7, "below_conduction_band_eV": 1.12}]}, "ground_state": {"method": "r²SCAN", "program": "our DFT code", "energy_above_hull_meV_per_atom": 22, "magnetic_order": "none"}, "notes_on_the_results": {"notes": ["Charges from +3 to −1 were calculated, in a supercell of 54 atoms whose images lie 9.8 Å apart. There, at one mean-value k-point, away from Γ, VASP relaxed 22 defect structures with PBEsol, and then, with r²SCAN, the best at each charge that the defect held. A relaxation stops, often at its first step in the second functional, once it is predicted to gain under 4 meV more in the first or 8 meV in the second, and that gain is counted. One that runs out of steps may have up to 50 meV left. The size correction (after Kumagai and Oba) uses a static permittivity of 6.7 to 8.5 by axis. Of three sites it is on the one that is lowest at a charge of −1, by 0.30 and 0.31 eV in PBEsol. Its other charges were started only there, and on another site its levels may differ. Of the four sites that O has, only three were calculated.", "As the Fermi level rises through the gap, the defect's charge goes from +2 to +1, then 0. (+2/+1) lies 1.14 eV above the valence-band top and 1.68 eV below the conduction-band bottom. (+1/0) lies 1.70 eV above the valence-band top and 1.12 eV below the conduction-band bottom. No negative state was found to be stable in the gap.", "Counting from the valence-band top, the study from r²SCAN's energies, in the same gap, has (+2/+1) at 1.03 eV; (+1/0) at 1.67 eV.", "At a charge of 0, with one unpaired electron and 86% of the atoms' spin on one N and one O, it has 1 O at 1.30 Å and 2 Na at 2.47 Å, where O had 1 Pb at 2.05 Å and 3 Na at 2.30 Å (of which 1 Na is now 2.56 Å away and 1 Pb is now 2.26 Å away), and one O atom has moved 2.3 Å towards the defect's site. At a charge of +1, with two unpaired electrons and 71% of the atoms' spin on one N and two O, it has 1 O at 1.27 Å and 2 Na at 2.39 to 2.43 Å, where O had 1 Pb at 2.05 Å and 3 Na at 2.30 Å (of which 1 Na is now 3.50 Å away and 1 Pb is now 2.31 Å away), and lies 1.0 Å off the site, and one O atom has moved 1.5 Å towards the defect's site. At a charge of +2, with one unpaired electron and 85% of the atoms' spin on one N and one O, it has 1 O at 1.28 Å and 2 Na at 2.42 to 2.46 Å, where O had 1 Pb at 2.05 Å and 3 Na at 2.30 Å (of which 1 Na is now 3.65 Å away and 1 Pb is now 2.36 Å away), and lies 1.2 Å off the site, and one O atom has moved 1.3 Å towards the defect's site.", "At a charge of +2, HSE06 leaves a force of 1.0 eV/Å, net of any in the perfect cell, on an atom, so that state might gain up to some tenths of an eV by relaxing.", "The remaining notes are on the crystal's structure and ground state.", "Learned potentials relaxed some other structures of this formula and put them higher, and DFT didn't calculate them, so one may still be lower."], "on_the_method": {"known_error": "Only two deep acceptors' levels were checked, which were 0.06 and 0.13 eV deeper than measured."}}, "run_times": {"this_property": ["Our DFT code, r²SCAN single point (18 atoms, 32 k-points): 19 s on 4 vCPUs (AMD EPYC).", "Our DFT code, HSE06 single point (18 atoms, 32 k-points): 1.8 min on 16 vCPUs (AMD EPYC).", "Our DFT code, r²SCAN single point with band energies (18 atoms, 75 k-points, bands at 4 k-points): 8 s on 16 vCPUs (AMD EPYC).", "Our DFT code, r²SCAN DFPT Γ-point phonons, permittivity and Born charges with their ground state (18 atoms, 60 k-points, further k-points of its own for the field's response): 94 s on 16 vCPUs (AMD EPYC).", "pydefect, finite-size charge corrections, 26 runs: 2 to 3 s each on 4 vCPUs, summing to 65 s.", "Its runs, timed or not, include those on the perfect crystal, and the semilocal search for the defect's structures."]}}